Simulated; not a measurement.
{"film": "amorphous In–Zn oxide (In:Zn = 1:1)", "defect": "an oxygen vacancy", "method": "Plane-wave PAW DFT in VASP 6.6.1, with the potentials In_d, Ga_d_GW, Zn, O and H, at 450 eV, in a periodic amorphous cell of about 72 metal atoms, made self-consistent at the one k-point (¼, ¼, ¼). Each run begins with a rough one in PBEsol, which in a charged cell gives a BRMIX warning, as it starts from neutral atoms. Every run is a single point at a structure that r²SCAN relaxed in our DFT code, in a cell that a learned potential had quenched. A defect's structure is a minimum from a search about one site. It needn't be the lowest there, nor its charge the stable one. The cell has one defect for about 100 O, and a uniform background cancels any charge. Its O are matched to the perfect film's by the least movement, which also names any vacant site, and a distance from the defect is from the nearest of that site and its H. The O K edge is the absorption of X-rays by one O's 1s electron, in the dipole approximation, as the mean of three polarisations. The cell is made self-consistent, without spin, with a whole 1s electron or half of one taken from that O and from the cell, in the meta-GGA r²SCAN or LAK. With that density held, the empty levels are found at four special k-points. A line's energy is its level, plus the cost in total energy of the whole hole in the same functional, plus one constant for each method, which puts crystalline ZnO's highest peak at 537.6 eV, the median of seven published spectra, which span 1.1 eV. Lines are Gaussians, 1 eV wide at half height, and there are no vibrations or excitations of a second electron. Everything is for 528 to 548 eV. The edge is where the cross-section first reaches 0.25 Mb, the mean energy is weighted by it, and a peak is a maximum that stands out by 3% of the highest. An initial-state shift is the depth of r²SCAN's 1s level with no hole, less the mean in the perfect cell. For that, the levels of the half of the atoms that lie furthest from the defect are aligned with the perfect cell's. The O is the hydroxyl's, or at a vacancy the one within 4 Å whose level the vacancy changes most, up or down. It's compared with the O at the same site of the perfect film. A film's spectrum would be the mean over all its O. In, Ga and Zn count as bonded to O within 2.65, 2.35 and 2.5 Å, and to H within 2.45, 2.2 and 2.25, and H to O within 1.3.", "film's_making": "The film is modelled by 7 cubic, periodic and stoichiometric cells of 162 atoms, with no surface and no hydrogen of their own. A learned potential cooled each from a melt, at 10 K/ps from 1,900 to 700 K, at no pressure. 5 more of this film's cells were dropped for beginning to crystallise. r²SCAN relaxed the cells to zero pressure, though a cube keeps a shear stress of about 1 GPa, and aged them: it put a vacancy (neutral, and +2) or a proton at each O, or a hydride beside each metal atom, relaxed, undid that and relaxed again, and kept any form that was over 0.04 eV lower with no O–O or metal–metal bond. A wider search can still find lower ones. A sputtered or ALD film isn't made so, and its structure may differ.", "known_errors": "At three sites in r²SCAN with a whole hole, a 3×3×3 mesh in place of the four k-points changed the cross-section by 1% on average, and moved the edge and peaks by at most 0.1 eV, though a faint peak can come or go. No larger cell was tried, and no second code has repeated a spectrum.", "lab_check": "Six measured peaks of crystalline β-Ga₂O₃, In₂O₃ and Mg(OH)₂ were compared with our nearest ones. On the scale that we had fixed beforehand, from the highest peaks of ZnO and MgO, r²SCAN's with a whole hole were 1.0 eV off on average, or 30% of the peaks' spacing, which misses our bar of 15%. That matched different peaks of MgO, so after seeing the spectra we set the scale here on ZnO alone. On it the miss is 0.5 eV (15%) with a whole hole in either functional, which is no fresh test. Half a hole does as well on the oxides, but gives no separate first peak in the hydroxide. The heights weren't checked, and we found no measured spectrum of a film like these or of a defect.", "series": "O K edges: oxygen vacancies in amorphous In–Zn oxide (In:Zn = 1:1)", "cell": {"name": "cell 3, site 153", "atoms_with_no_defect": "In36 Zn36 O90", "side_Å": 12.68, "film's_density_g/cm³": 6.32}, "charge": "0", "metals_about_the_vacant_site_in_the_perfect_film": "In3Zn", "atoms_within_4_Å_of_the_defect_or_described_below,_by_their_numbers_in_this_cell,_xyz_in_Å": "the vacant site: 0.00 0.00 0.00; In 12: -1.33 0.01 1.43; In 8: -1.46 -1.50 -1.12; Zn 68: 1.13 1.83 1.39; O 157: 0.39 -1.82 -2.08; In 10: 2.24 -1.20 -1.24; O 81: -2.36 1.66 0.27; O 122: 0.27 2.55 -1.50; O 155: 2.07 0.29 2.18; O 124: 2.02 -2.39 0.43; O 125: 2.37 0.64 -2.11; Zn 51: 0.50 1.46 -3.02; Zn 63: -1.66 2.55 -1.51; O 158: -2.87 -0.23 -1.83; O 110: -2.34 -2.51 0.51; O 140: -0.35 2.92 1.87; O 84: -0.79 0.35 3.48; Zn 48: 0.85 -0.91 3.42; O 128: 2.45 2.81 0.35", "about_this_form": ["In r²SCAN this form's highest filled level lies 0.3 to 0.7 eV under the conduction edge. "], "O": "atom 124", "is": "the most changed O within 4 Å", "neighbours_(and_how_many_O_each_metal_has)": "In at 2.06 Å (5 O), In at 2.14 Å (5 O), In at 2.19 Å (6 O)", "from_the_defect_Å": 3.16, "in_the_perfect_film": "In at 2.11 Å (5 O), In at 2.18 Å (5 O), In at 2.28 Å (5 O), In at 2.46 Å (6 O)", "moved_from_there_Å": 0.33, "initial-state_shift_in_r²SCAN_eV": -0.36, "of_which_the_change_from_the_perfect_film_eV": -0.76, "absorption_in_the_perfect_film": {"cross-section_in_Mb_at_every_0.5_eV_from_528_eV": {"r²SCAN, whole hole": "0.00 0.00 0.00 0.00 0.01 0.04 0.10 0.25 0.50 0.77 0.95 0.99 0.93 0.91 0.92 0.94 0.83 0.72 0.72 0.71 0.65 0.59 0.54 0.47 0.41 0.39 0.38 0.34 0.30 0.26 0.22 0.20 0.20 0.25 0.27 0.24 0.24 0.26 0.30 0.33 0.34", "r²SCAN, half a hole": "0.00 0.00 0.00 0.01 0.03 0.08 0.17 0.32 0.51 0.73 0.93 1.01 1.00 1.01 1.09 1.11 1.03 0.99 0.97 0.92 0.84 0.78 0.70 0.60 0.57 0.54 0.50 0.45 0.38 0.30 0.25 0.24 0.28 0.30 0.27 0.26 0.28 0.31 0.33 0.34 0.34", "LAK, whole hole": "0.00 0.00 0.00 0.00 0.01 0.04 0.10 0.25 0.49 0.75 0.91 0.96 0.93 0.93 0.92 0.91 0.79 0.69 0.68 0.68 0.63 0.57 0.53 0.47 0.40 0.38 0.37 0.34 0.30 0.26 0.22 0.19 0.20 0.24 0.27 0.24 0.24 0.26 0.30 0.33 0.33"}, "peaks_in_eV_(and_Mb)": {"r²SCAN, whole hole": "533.3 (0.99), 535.4 (0.94), 544.9 (0.27)", "r²SCAN, half a hole": "535.3 (1.12), 544.4 (0.30)", "LAK, whole hole": "533.4 (0.96), 544.9 (0.27)"}, "edge_eV": {"r²SCAN, whole hole": 531.51, "r²SCAN, half a hole": 531.29, "LAK, whole hole": 531.51}, "mean_energy_eV": {"r²SCAN, whole hole": 537.64, "r²SCAN, half a hole": 537.72, "LAK, whole hole": 537.65}}, "absorption_with_the_defect": {"cross-section_in_Mb_at_every_0.5_eV_from_528_eV": {"r²SCAN, whole hole": "0.00 0.00 0.00 0.01 0.06 0.17 0.31 0.43 0.57 0.67 0.78 0.89 0.90 0.78 0.67 0.60 0.57 0.61 0.68 0.75 0.77 0.69 0.60 0.54 0.51 0.45 0.38 0.37 0.38 0.39 0.39 0.38 0.34 0.29 0.27 0.25 0.26 0.28 0.30 0.33 0.34", "r²SCAN, half a hole": "0.00 0.00 0.01 0.04 0.13 0.23 0.33 0.45 0.58 0.72 0.85 0.95 0.99 0.91 0.78 0.73 0.70 0.72 0.80 0.91 0.93 0.86 0.77 0.73 0.67 0.56 0.49 0.49 0.49 0.49 0.48 0.44 0.37 0.34 0.30 0.29 0.31 0.32 0.35 0.36 0.37", "LAK, whole hole": "0.00 0.00 0.00 0.01 0.06 0.18 0.31 0.42 0.54 0.63 0.75 0.90 0.89 0.76 0.65 0.59 0.56 0.59 0.66 0.72 0.75 0.68 0.59 0.53 0.50 0.45 0.38 0.36 0.37 0.39 0.39 0.38 0.34 0.28 0.26 0.24 0.25 0.28 0.30 0.32 0.33"}, "peaks_in_eV_(and_Mb)": {"r²SCAN, whole hole": "533.8 (0.91), 537.8 (0.78)", "r²SCAN, half a hole": "533.9 (1.00), 537.8 (0.94)", "LAK, whole hole": "533.7 (0.92), 537.9 (0.75), 543.0 (0.39)"}, "edge_eV": {"r²SCAN, whole hole": 530.77, "r²SCAN, half a hole": 530.58, "LAK, whole hole": 530.78}, "mean_energy_eV": {"r²SCAN, whole hole": 537.92, "r²SCAN, half a hole": 538.02, "LAK, whole hole": 537.94}}, "change_from_the_perfect_film_eV": {"edge": {"r²SCAN, whole hole": -0.74, "r²SCAN, half a hole": -0.72, "LAK, whole hole": -0.74}, "mean energy": {"r²SCAN, whole hole": 0.28, "r²SCAN, half a hole": 0.29, "LAK, whole hole": 0.3}}, "run_times": ["r²SCAN ground state, with core levels and field gradients, in VASP, 2 runs (161 to 162 atoms): 503 to 647 s each on 16 vCPUs (AMD EPYC, Intel Xeon).", "r²SCAN single point with a core hole, and its absorption at that density, in VASP, 2 runs (161 to 162 atoms): 1,148 to 1,679 s each on 16 vCPUs (AMD EPYC, Intel Xeon).", "r²SCAN single point with half a core hole, and its absorption at that density, in VASP, 2 runs (161 to 162 atoms): 1,865 to 2,089 s each on 16 vCPUs (AMD EPYC).", "LAK single point with a core hole, and its absorption at that density, in VASP, 2 runs (161 to 162 atoms): 1,246 to 2,210 s each on 16 vCPUs (AMD EPYC).", "LAK ground state, with core levels and field gradients, in VASP, 2 runs (161 to 162 atoms): 721 to 1,063 s each on 16 vCPUs (Intel Xeon)."]}